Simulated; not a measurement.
{"formula": "Ag3AsS4", "space_group": "Pmn2_1", "property": "phonon spectrum", "method": {"name": "harmonic phonons by finite displacements in r²SCAN", "program": "The DFT code for the forces and phonopy 4.13 for the interpolation, with our own scripts for the force constants and sums", "known_error": "In our tests of r²SCAN on insulators without moments, the highest optical frequency at Γ, without any longitudinal shift, was typically 1.3% from the measured one (91 crystals) and the entropy at 298 K 1.2% (62), with nine in ten within about 6 and 4%, but one soft polar mode was 30% too low."}, "notes": ["The force constants are from frozen waves at 8 distinct wavevectors, on a superlattice that is at least 13 Å across.", "The LO–TO splitting is from Born charges and ε∞ found by perturbation theory with r²SCAN.", "The optical frequencies at Γ are without the shift of the longitudinal modes.", "The sums over the modes are given whether or not the crystal survives to each temperature, and leave out anharmonicity and thermal expansion.", "An instability between the calculated wavevectors could be missed, as could a weak one to a uniform strain.", "The Debye temperature is that of a Debye spectrum with the same mean frequency, and can lie far from the usual one, which rests on the sound waves.", "The dispersion's lines are in the reciprocal axes of the conventional cell, and run from Γ up to the wave that doubles the primitive cell. A point with * is interpolated, which is least sure for the lowest branches, and can make a real mode imaginary. At ζ = 0 the longitudinal modes have their shift for that direction.", "Wavevectors q are in the reciprocal axes of the conventional cell.", "The remaining notes are on the crystal's structure and ground state.", "r²SCAN puts Cu's and Ag's filled d levels too high, so such a compound's gap is typically 0.6 to 1.1 eV too narrow, and can close."], "caution": "Some of these results are doubtful; see the notes after them.", "structure": {"cell": {"a": 7.817, "b": 6.987, "c": 6.615}, "sites": [["Ag", "2a", 0, 0.1495, 0], ["Ag", "4b", 0.2327, 0.3096, 0.46], ["As", "2a", 0, 0.8143, 0.4792], ["S", "2a", 0, 0.1029, 0.6101], ["S", "2a", 0, 0.8132, 0.1485], ["S", "4b", 0.2294, 0.6592, 0.5839]], "relaxed_in": "r²SCAN", "starting_structure": "a measured one from the Crystallography Open Database"}, "values": {"has_imaginary_modes": null, "highest_frequency_cm-1": 396, "optical_frequencies_at_gamma_cm-1": [25, 26, 28, 28, 31, 42, 44, 50, 56, 59, 59, 63, 67, 68, 78, 108, 115, 119, 121, 140, 142, 175, 189, 194, 195, 205, 216, 222, 225, 230, 233, 237, 241, 251, 253, 255, 259, 346, 349, 358, 369, 370, 373, 375, 384], "highest_longitudinal_frequency_at_gamma_cm-1": 393, "frequencies_at_zone_boundary_cm-1": {"q = (1/2, 1/2, 0)": [8, 8, 28, 28, 32, 32, 42, 42, 46, 46, 55, 55, 61, 61, 71, 71, 83, 83, 120, 120, 127, 127, 132, 132, 183, 183, 200, 200, 203, 203, 228, 228, 229, 229, 240, 240, 248, 248, 257, 257, 345, 345, 367, 367, 373, 373, 387, 387], "q = (1/2, 0, 0)": [18, 18, 26, 26, 30, 30, 37, 37, 50, 50, 55, 55, 60, 60, 71, 71, 75, 75, 117, 117, 122, 122, 136, 136, 188, 188, 194, 194, 204, 204, 229, 229, 233, 233, 239, 239, 251, 251, 256, 256, 346, 346, 366, 366, 376, 376, 384, 384], "q = (1/2, 1/2, 1/2)": [19, 19, 25, 25, 35, 35, 39, 39, 43, 43, 58, 58, 63, 63, 63, 63, 91, 91, 127, 127, 129, 129, 138, 138, 190, 190, 196, 196, 213, 213, 226, 226, 230, 230, 236, 236, 242, 242, 257, 257, 345, 345, 372, 372, 376, 376, 385, 385], "q = (0, 1/2, 0)": [22, 23, 26, 27, 29, 33, 35, 37, 37, 42, 54, 54, 58, 58, 64, 65, 75, 85, 118, 121, 126, 127, 135, 136, 187, 190, 192, 193, 196, 217, 221, 223, 228, 234, 236, 245, 249, 251, 257, 258, 347, 348, 359, 369, 372, 375, 378, 396], "q = (0, 1/2, 1/2)": [23, 23, 28, 28, 33, 33, 34, 34, 40, 40, 53, 53, 56, 56, 64, 64, 89, 89, 127, 127, 129, 129, 135, 135, 188, 188, 197, 197, 210, 210, 222, 222, 230, 230, 236, 236, 249, 249, 257, 257, 348, 348, 364, 364, 374, 374, 390, 390], "q = (1/2, 0, 1/2)": [23, 23, 28, 28, 33, 33, 38, 38, 40, 40, 56, 56, 60, 60, 66, 66, 85, 85, 124, 124, 130, 130, 135, 135, 188, 188, 197, 197, 208, 208, 227, 227, 231, 231, 237, 237, 248, 248, 255, 255, 346, 346, 366, 366, 373, 373, 389, 389], "q = (0, 0, 1/2)": [24, 24, 27, 27, 30, 30, 33, 33, 40, 40, 50, 50, 58, 58, 65, 65, 84, 84, 120, 120, 126, 126, 137, 137, 187, 187, 198, 198, 206, 206, 224, 224, 234, 234, 238, 238, 249, 249, 257, 257, 348, 348, 363, 363, 373, 373, 391, 391]}, "dispersion_cm-1": {"(ζ, 0, 0)": {"ζ = 0": [0, 0, 0, 25, 26, 28, 28, 31, 42, 44, 50, 56, 59, 59, 64, 67, 68, 78, 115, 116, 119, 121, 140, 142, 175, 189, 194, 195, 205, 216, 225, 226, 230, 233, 237, 241, 251, 253, 255, 259, 346, 349, 369, 370, 373, 375, 380, 384], "ζ = 1/4*": [15, 16, 20, 22, 30, 32, 36, 39, 43, 44, 51, 56, 59, 60, 64, 70, 70, 78, 116, 118, 120, 120, 137, 140, 182, 187, 192, 196, 204, 212, 226, 229, 230, 232, 238, 242, 250, 253, 254, 258, 346, 348, 367, 369, 373, 378, 382, 383], "ζ = 1/2": [18, 18, 26, 26, 30, 30, 37, 37, 50, 50, 55, 55, 60, 60, 71, 71, 75, 75, 117, 117, 122, 122, 136, 136, 188, 188, 194, 194, 204, 204, 229, 229, 233, 233, 239, 239, 251, 251, 256, 256, 346, 346, 366, 366, 376, 376, 384, 384]}, "(0, ζ, 0)": {"ζ = 0": [0, 0, 0, 25, 26, 28, 28, 31, 42, 44, 50, 56, 59, 59, 63, 67, 68, 79, 108, 119, 121, 122, 140, 142, 175, 189, 194, 195, 206, 215, 222, 225, 230, 236, 237, 241, 251, 253, 255, 260, 346, 349, 358, 369, 370, 373, 382, 393], "ζ = 1/4*": [17, 17, 24, 27, 30, 30, 31, 40, 41, 44, 46, 55, 58, 59, 62, 66, 68, 82, 113, 120, 124, 125, 137, 140, 179, 190, 193, 194, 201, 216, 222, 224, 229, 235, 237, 243, 249, 253, 255, 259, 346, 349, 359, 369, 371, 374, 380, 394], "ζ = 1/2": [22, 23, 26, 27, 29, 33, 35, 37, 37, 42, 54, 54, 58, 58, 64, 65, 75, 85, 118, 121, 126, 127, 135, 136, 187, 190, 192, 193, 196, 217, 221, 223, 228, 234, 236, 245, 249, 251, 257, 258, 347, 348, 359, 369, 372, 375, 378, 396]}, "(0, 0, ζ)": {"ζ = 0": [0, 0, 0, 26, 26, 28, 28, 31, 42, 44, 50, 56, 59, 60, 63, 67, 68, 78, 108, 115, 121, 124, 140, 142, 175, 189, 194, 195, 205, 215, 222, 227, 230, 233, 239, 241, 251, 255, 257, 259, 346, 349, 358, 369, 370, 375, 384, 392], "ζ = 1/4*": [18, 19, 23, 27, 28, 29, 30, 40, 40, 46, 47, 52, 58, 60, 63, 66, 68, 82, 113, 120, 122, 124, 139, 140, 179, 192, 193, 198, 203, 212, 225, 226, 227, 236, 238, 239, 250, 253, 257, 259, 346, 349, 360, 367, 371, 374, 387, 392], "ζ = 1/2": [24, 24, 27, 27, 30, 30, 33, 33, 40, 40, 50, 50, 58, 58, 65, 65, 84, 84, 120, 120, 126, 126, 137, 137, 187, 187, 198, 198, 206, 206, 224, 224, 234, 234, 238, 238, 249, 249, 257, 257, 348, 348, 363, 363, 373, 373, 391, 391]}}, "density_of_states": {"bin_width_cm-1": 20, "percent_of_modes": [2, 15, 11, 7, 3, 1, 11, 0, 0, 8, 4, 11, 9, 0, 0, 0, 0, 4, 8, 4]}, "mean_frequency_cm-1": 169, "mean_frequency_by_element_cm-1": {"Ag": 65, "As": 211, "S": 237}, "debye_temperature_of_the_mean_frequency_K": 325, "widest_gap_cm-1": 85, "branch_groups": [{"branches": 18, "range_cm-1": [0, 91], "kinetic_energy_percent": {"Ag": 85, "S": 10}}, {"branches": 6, "range_cm-1": [108, 142], "kinetic_energy_percent": {"As": 45, "S": 32, "Ag": 23}}, {"branches": 16, "range_cm-1": [175, 260], "kinetic_energy_percent": {"S": 89}}, {"branches": 2, "range_cm-1": [345, 349], "kinetic_energy_percent": {"S": 99}}, {"branches": 6, "range_cm-1": [358, 396], "kinetic_energy_percent": {"S": 66, "As": 34}}], "zero_point_energy_meV_per_atom": 31.5, "vibrational_free_energy_meV_per_atom": {"50 K": 30, "100 K": 23, "200 K": -3, "298 K": -38, "600 K": -190, "1000 K": -451}, "vibrational_entropy_J_per_K_mol_atoms": {"50 K": 8.8, "100 K": 17.5, "200 K": 30.4, "298 K": 39.3, "600 K": 56.0, "1000 K": 68.6}, "isochoric_heat_capacity_J_per_K_mol_atoms": {"50 K": 9.7, "100 K": 15.7, "200 K": 21.3, "298 K": 23.1, "600 K": 24.4, "1000 K": 24.8}, "isochoric_specific_heat_at_298_K_J_per_g_K": 0.351, "mean_on_site_force_constant_N_per_m": {"Ag": 43, "As": 266, "S": 123}, "rms_displacement_along_one_axis_at_298_K_Å": null, "rms_displacement_along_one_axis_at_0_K_Å": null, "rms_displacement_by_axis_at_298_K_Å": null}, "ground_state": {"method": "r²SCAN", "program": "dft", "energy_above_hull_meV_per_atom": 0, "magnetic_order": "none"}, "notes_on_the_results": {"notes": ["The mode of 8 cm⁻¹ at q = (1/2, 1/2, 0) is within the calculation's noise of zero, and so might be imaginary.", "The zone's boundary is listed only where a wave doubles the cell. The softest mode there has 87% of its kinetic energy on Ag and 12% on S. Ag moves furthest.", "A mode at Γ or on the zone's boundary is too soft, beside the calculation's noise, to be sure of its frequency or that it's real, so the displacements are unsettled and may be far off, and the sums at 50 to 200 K are less sure than the rest."]}, "run_times": {"this_property": ["r²SCAN single point, 119 runs: from 21 s (16 atoms, 192 k-points) to 2.4 min (32 atoms, 96 k-points) on 16 vCPUs (AMD EPYC), summing to 2.4 h.", "r²SCAN DFPT permittivity and Born charges with their ground state (16 atoms, 72 k-points, 294-point k-mesh for the density and further k-points of its own for the field's response): 11 s on one H100 GPU.", "phonopy, phonon spectrum and thermal properties from given force constants (16 atoms): 3 s on 4 vCPUs (AMD EPYC).", "phonopy, phonon density of states from given force constants (16 atoms): 2 s on 4 vCPUs (AMD EPYC).", "phonopy, phonon dispersion from given force constants (16 atoms): 1 s on 4 vCPUs (AMD EPYC).", "Together these used 39 vCPU-hours and 11 s of an H100."]}}